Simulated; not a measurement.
{"formula": "RbBa(CO3)F", "space_group": "P-6m2", "property": "orbital make-up of the electronic states", "method": {"name": "r²SCAN, with Löwdin's projections of the states", "program": "our DFT code", "known_error": "In our tests on 61 crystals, our DFT code and VASP agreed within 0.05 eV on a centre and 1 point on a share nine times in ten, but another choice of orbitals often changes a share by 10 to 60% of itself, and typically moves a centre by 0.1 eV, or by 0.3 for an early metal's d and 0.7 for a metal's p."}, "notes": ["Our DFT code projects the states on free atoms' orbitals, made orthogonal by Löwdin's method, and our own script averages over energy, so counts and shares are approximate.", "A shell's centre is the mean energy of the middle 80% of its filled states, over all its element's atoms, and its marks are the means around their 10% and 90% points. Its count includes its share of the bonds, so a formally empty shell has one too.", "What a shell has below the lowest energy that is counted, as in the 2s bands of N, O and F, is left out, so its count can be short.", "Energies are from the valence-band top, and states are counted down to −12 eV, or −17 for Rb 4p and Ba 5p. A shell may have gaps between its marks, so its centre is a mean and needn't be a level. Weight in a distant band can pull a mark far out, and the centre too.", "The shares of the highest filled and the lowest empty state are means over any states that are degenerate with them. Those within 0.3 eV can differ, since a flatter band nearby can outweigh that state.", "The empty d shell of Ba is projected on for the shares, and not for the counts.", "The d shell of Ba is wide enough to take in part of the neighbours' states, so its weight in the filled states can be too high.", "These states are calculated without spin–orbit coupling, which would split Ba 5p and Rb 4p.", "The remaining notes are on the crystal's structure and ground state.", "The gap in r²SCAN is typically 20 to 30% too narrow, by our tests."], "caution": "Some of these results are doubtful; see the notes after them.", "structure": {"cell": {"a": 5.526, "c": 5.052}, "sites": [["Rb", "1a", 0, 0, 0], ["Ba", "1d", "1/3", "2/3", 0.5], ["C", "1f", "2/3", "1/3", 0.5], ["O", "3k", 0.8017, 0.1983, 0.5], ["F", "1c", "1/3", "2/3", 0]], "relaxed_in": "r²SCAN", "starting_structure": "a calculated one from the Alexandria database"}, "values": {"filled_shells": {"Rb 4p": {"electrons_per_atom": 6.0, "centre_eV": -9.57, "lower_mark_eV": -9.8, "upper_mark_eV": -9.5}, "Ba 5p": {"electrons_per_atom": 5.9, "centre_eV": -10.11, "lower_mark_eV": -10.4, "upper_mark_eV": -8.1}, "C 2p": {"electrons_per_atom": 1.4, "centre_eV": -5.39, "lower_mark_eV": -5.7, "upper_mark_eV": -5.3}, "O 2p": {"electrons_per_atom": 4.9, "centre_eV": -2.6, "lower_mark_eV": -6.3, "upper_mark_eV": -0.5}, "F 2p": {"electrons_per_atom": 5.8, "centre_eV": -2.61, "lower_mark_eV": -3.0, "upper_mark_eV": -2.1}}, "shares_within_0.3_eV_of_the_valence_band_top_percent": {"O 2p": 94, "Ba 5d": 4, "the rest": 2}, "shares_within_0.3_eV_of_the_conduction_band_bottom_percent": {"Ba 5d": 3, "the rest": 96}, "shares_of_the_highest_filled_state_percent": {"O 2p": 99, "the rest": 1}, "shares_of_the_lowest_empty_state_percent": {"Ba 5d": 3, "the rest": 97}}, "ground_state": {"method": "r²SCAN", "program": "our DFT code", "energy_above_hull_meV_per_atom": 22, "magnetic_order": "none"}, "notes_on_the_results": {"notes": ["The highest energy at which Rb 4p holds most of the states is −9.44 eV, and the next band begins 1.80 eV above that. The highest energy at which Ba 5p holds most of the states is −9.74 eV, and the next band begins 0.05 eV above that.", "The rest of the states lies in shells that aren't named, such as most elements' outer s, or in no orbital, as between the atoms. At the conduction-band bottom it is so large that the named shells are a poor description. Most metals' empty p shells aren't projected on, so their neighbours' counts and shares take in part of that weight."]}, "run_times": {"this_property": ["Our DFT code, r²SCAN single point with density of states, 2 runs (7 atoms, 180 k-points, 1,584-point k-mesh for the density of states): 34 s each on 4 vCPUs (Intel Xeon).", "Of these, the runs added for the analysis of the shells (methods run: r²SCAN) used 2.3 vCPU-minutes.", "Of these, the runs added for the analysis of the band edges (methods run: r²SCAN) used 2.3 vCPU-minutes.", "A calculation may also rest on runs that weren't added for it."]}}